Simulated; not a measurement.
{"formula": "HfMnSi", "space_group": "P-62m", "property": "plasma frequency and Fermi velocity", "method": {"name": "r²SCAN", "program": "The DFT code and BoltzTraP2 26.3.1", "known_error": "In our tests on 28 metals, its plasma frequencies missed the measured ones by 13% in the median and were mostly too high, most of all in the magnets Fe and FeSn, at 1.7 and 2.6 times the measured."}, "notes": ["BoltzTraP2 interpolated the bands from 140 irreducible k-points. The sums over the Fermi surface are at 300 K, without spin–orbit coupling. The plasma frequency is Drude's, unscreened. All electrons are taken to have one mean free path λ, which isn't calculated. Correlations that make electrons heavier are left out.", "These are the figures of the magnetic order that is given, and can change much with that order.", "The remaining notes are on the crystal's structure and ground state.", "r²SCAN can give a metal moments that are too large, or that the real one lacks, and can choose the wrong order.", "r²SCAN's large moments on Mn made several metals' volumes over 5% too large in our tests."], "caution": "The crystal's structure or ground state is in some doubt; see the notes after the results.", "structure": {"cell": {"a": 6.609, "c": 3.738}, "sites": [["Hf", "3f", 0.414, 0, 0], ["Mn", "3g", 0.7566, 0, 0.5], ["Si", "1a", 0, 0, 0], ["Si", "2d", "1/3", "2/3", 0.5]], "relaxed_in": "r²SCAN", "starting_structure": "a calculated one from the Open Quantum Materials Database"}, "values": {"plasma_frequency_eV": 2.16, "rms_fermi_velocity_1e5_m_per_s": 2.82, "resistivity_times_mean_free_path_1e-16_ohm_m2": 34.3, "lowest_plasma_frequency_eV": 1.54, "highest_plasma_frequency_eV": 3.04, "resistivity_times_mean_free_path_along_best_axis_1e-16_ohm_m2": 18.6, "resistivity_times_mean_free_path_along_worst_axis_1e-16_ohm_m2": 59.4, "spin_polarisation_of_current_percent": 20}, "ground_state": {"method": "r²SCAN", "program": "dft", "energy_above_hull_meV_per_atom": 5, "magnetic_order": "ferromagnetic"}, "notes_on_the_results": {"notes": ["The plasma frequency is 1.54 eV in the ab plane and 3.04 along c, with a root mean square of 2.16.", "The resistivity times λ is 59.4 × 10⁻¹⁶ Ω m² in the ab plane and 18.6 along c, with a harmonic mean of 34.3.", "The mean plasma frequency is 1.67 eV for the majority spin and 1.37 eV for the minority spin, which add in squares. In these sums the two spins have 0.27 and 0.08 states per eV and atom, with root-mean-square velocities of 2.47 and 3.78 × 10⁵ m/s. With one relaxation time, the current's spin polarisation is 20%, in favour of the majority spin.", "The remaining notes are on the crystal's structure and ground state.", "The crystal lies 5 meV per atom above another structure of this formula, one from the Materials Project in space group Pnma."]}, "run_times": {"this_property": ["r²SCAN single point with band energies, 3 runs (9 atoms, 832 k-points, spin-polarised): from 18 s (bands at 56 k-points) to 53 s (bands at 320 k-points) on 16 vCPUs, summing to 98 s.", "BoltzTraP2, band interpolation and Boltzmann transport, 2 runs (9 atoms, 13 bands): 5 s (56 irreducible k-points) and 6 s (140 irreducible k-points) on 4 vCPUs (AMD EPYC).", "Together these used 27 vCPU-minutes."]}}